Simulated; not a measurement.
{"material": "amorphous SiO₂/largely crystalline HfO₂ with an oxide layer of 75% Mo and 25% Ta", "family": "dipole layers between amorphous silica and largely crystalline hafnia", "design": {"dopant": "Ta", "codopant": "Mo", "share": 75}, "added_cations_1e14_per_cm2": {"Mo": 5.44, "Ta": 1.81}, "method": "Learned potentials made this structure. NEP89 quenched the two films, and PET-MAD relaxed them, and then, with every mass set to 25 u, melted the middle of the stack at 5000 K, held it at 3200 K for 4.5 ps, cooled it to 1400 K in 9 ps and then to 100 K, and relaxed it. r²SCAN at 500 eV (PAW, Γ point, dipole correction) then relaxed it for up to 12 steps, towards 0.12 eV/Å. Atoms tagged 0 stayed where the potentials put them, and those tagged 2 moved as one body. The undoped stacks' and crystalline oxides' values were calculated beforehand in the DFT code, with the same PAW files. A threshold shift is the vacuum step of a blank, which is the same stack with a layer of HfO₂, less this stack's.", "check_against_measurements": "This method missed its check: for six elements, differences between mean shifts were 0.32 V off, where 0.25 was allowed and predicting no change gives 0.44. That supports a large change's direction, and not its size. The other quantities are unchecked. No measured shift was compared for Mo.", "limits": "There is no silicon channel, gate metal or fixed charge, and the layer was put at the interface by hand. The potentials have no explicit long-range electrostatics. PET-MAD's energies favour large dipoles more than r²SCAN's do, so it probably exaggerates differences between layers. The slab's free faces can set its gap. The melt's height is fixed by an assumed volume for each oxide, which the added thickness mostly repeats.", "note": "This is one small glass. Its step scatters from glass to glass by 0.6 to 1.2 V, depending on the layer, so only the mean of many is a prediction. A state's shares are as the DFT code divides it among the atoms, and another division would give other shares.", "zero_of_the_shifts": "The blank only adds HfO₂ to HfO₂, which should shift nothing, yet its vacuum step lies 0.26 ± 0.05 V from that of the stack with no layer, for an unknown cause. So the zero of these shifts is unsure by about that much, and those from the blank were mostly more negative than the measured ones.", "threshold_shift_of_all_cells_V": {"mean": -0.42, "standard_error": 0.08, "cells": 127, "mean_from_the_stack_with_no_layer": -0.156}, "r2SCAN": {"vacuum_step_hafnia_less_silica_eV": -2.146, "slab_gap_eV": 2.703, "highest_filled_state_shares": {"O": 0.93, "Si": 0.0, "Hf": 0.06, "Mo": 0.01, "Ta": 0.0}, "lowest_empty_state_shares": {"O": 0.37, "Si": 0.01, "Hf": 0.01, "Mo": 0.54, "Ta": 0.07}, "threshold_shift_V": 0.553, "largest_force_left_eV_per_angstrom": 0.108, "dopants": {"Mo": {"effective_coordination_number": 3.87, "oxygen_bond_angstrom": 1.786, "share_of_its_oxygens_on_Si": 0.08, "share_of_its_oxygens_on_Hf": 0.46}, "Ta": {"effective_coordination_number": 5.59, "oxygen_bond_angstrom": 1.968, "share_of_its_oxygens_on_Si": 0.0, "share_of_its_oxygens_on_Hf": 0.55}}, "Si_O_Si_bridges": 47, "oxygens_on_one_Si": 2, "O_O_bonds": 0}, "structure_from_the_learned_potentials": {"cell_angstrom": [10.5, 10.5, 31.0], "elements": "O O O Si O O Si O O Si Si Si O O Si Si O Si O Si O Si Si Si O O Si O Si O O O Si Si O O Si O O Si O O Si O O O O O O O O O O Si O Si Si O O Si O O O O O O O O Si O O O O O O O Hf Hf Hf Hf Hf Hf O Hf O Hf O O O O Hf O Hf O O O Hf O O Hf O O O O O O Hf Hf O O O O Hf Hf O O O O O O O O O O Hf O O O O O Hf Hf Hf Hf O Hf O Hf O O O O O Hf O O O O Mo O O O O Ta O Ta O O O O Mo O Mo O Mo O Mo O O O Mo O O O O", "tags": "1001000010000011101111011111001000101000010000101111001100011000011101012112222121111112122211222211221111112121212121112122212122112222121212211111111111111111111111111111111", "positions_angstrom": [[1.398, 10.247, 12.977], [1.394, 6.51, 7.704], [8.62, 4.161, 5.447], [0.413, 6.547, 11.298], [8.257, 10.079, 8.987], [5.277, 7.773, 5.919], [3.845, 8.242, 6.487], [9.301, 0.424, 6.885], [5.035, 8.38, 10.405], [4.896, 7.31, 9.197], [1.675, 0.043, 9.073], [8.517, 4.153, 8.575], [9.757, 8.275, 7.618], [2.667, 0.768, 8.036], [8.384, 9.962, 10.651], [7.005, 2.246, 11.326], [5.663, 2.364, 12.239], [6.628, 7.547, 6.773], [4.262, 5.963, 9.876], [2.669, 0.202, 12.106], [4.038, 2.231, 10.18], [7.365, 7.56, 12.52], [4.367, 3.67, 6.49], [4.605, 8.308, 11.983], [9.901, 10.04, 11.268], [9.849, 5.459, 11.872], [8.369, 4.934, 11.484], [0.46, 7.832, 12.304], [2.022, 5.938, 6.322], [6.277, 7.185, 8.34], [7.895, 8.531, 11.296], [3.202, 4.806, 6.355], [3.911, 0.792, 7.025], [8.727, 9.536, 7.536], [6.542, 2.589, 9.793], [3.847, 7.892, 8.091], [0.089, 9.388, 12.606], [3.892, 2.138, 6.067], [4.679, 3.568, 8.079], [0.535, 7.675, 8.425], [0.061, 2.708, 6.616], [8.047, 3.382, 11.876], [7.195, 4.681, 6.117], [7.486, 8.92, 6.705], [1.434, 8.998, 8.669], [0.747, 5.16, 5.605], [6.705, 4.769, 16.977], [3.81, 9.864, 6.244], [10.482, 7.111, 9.839], [7.592, 0.735, 11.297], [5.914, 8.142, 12.882], [3.106, 1.712, 12.508], [7.202, 4.192, 7.655], [10.064, 4.243, 6.266], [7.286, 6.009, 12.033], [3.41, 5.707, 11.265], [5.148, 2.332, 9.008], [7.341, 6.294, 6.056], [0.371, 0.977, 8.871], [4.146, 2.683, 11.738], [2.254, 0.09, 10.556], [2.702, 7.331, 5.732], [9.688, 4.899, 7.718], [8.979, 2.593, 8.692], [5.714, 4.137, 5.639], [1.807, 5.757, 11.08], [3.813, 4.264, 11.88], [8.259, 4.986, 9.886], [9.943, 1.676, 7.74], [3.721, 6.972, 12.226], [5.21, 1.019, 8.021], [3.878, 9.673, 12.4], [10.016, 0.918, 25.553], [8.321, 8.935, 19.142], [4.645, 0.946, 19.329], [1.267, 3.312, 23.537], [3.019, 4.729, 24.018], [1.266, 2.066, 25.125], [8.272, 7.311, 25.128], [8.209, 5.664, 21.104], [6.519, 4.73, 24.018], [8.173, 2.339, 21.484], [1.621, 0.723, 20.308], [8.232, 9.018, 21.206], [9.508, 5.43, 17.237], [4.992, 7.654, 21.513], [6.691, 4.549, 21.952], [8.278, 8.56, 23.546], [8.416, 3.685, 20.064], [1.268, 5.839, 23.738], [10.019, 9.975, 24.031], [1.27, 8.561, 23.545], [4.762, 0.59, 21.293], [7.517, 7.605, 16.546], [10.022, 8.607, 25.507], [3.018, 8.609, 25.501], [8.268, 2.064, 25.123], [3.016, 3.362, 25.493], [4.375, 3.454, 19.457], [3.03, 7.646, 18.772], [10.017, 3.36, 25.498], [4.767, 0.591, 23.734], [3.455, 2.067, 21.671], [8.036, 0.568, 20.379], [2.258, 7.404, 20.938], [10.07, 5.012, 21.847], [1.391, 9.235, 21.238], [9.27, 7.209, 18.526], [4.77, 5.843, 23.73], [4.874, 7.108, 17.787], [6.516, 3.36, 25.489], [10.042, 9.699, 21.897], [3.016, 9.977, 24.027], [4.734, 3.87, 21.408], [3.023, 6.166, 25.546], [1.347, 9.007, 19.138], [8.27, 0.587, 23.739], [7.017, 9.832, 14.729], [6.303, 9.776, 21.904], [7.871, 5.886, 19.118], [3.018, 0.921, 25.549], [10.068, 2.005, 21.813], [1.266, 0.589, 23.74], [4.765, 3.317, 23.535], [6.517, 9.978, 24.026], [4.435, 8.662, 19.922], [6.52, 6.167, 25.545], [6.069, 2.094, 21.501], [8.274, 3.312, 23.537], [8.27, 5.84, 23.734], [8.255, 4.024, 17.999], [1.218, 5.614, 20.713], [4.766, 2.067, 25.119], [4.771, 7.313, 25.124], [10.018, 6.165, 25.55], [10.019, 4.727, 24.023], [3.151, 9.862, 21.975], [1.27, 7.312, 25.129], [3.18, 9.725, 17.652], [6.521, 8.609, 25.498], [1.391, 4.323, 17.079], [4.769, 8.565, 23.542], [6.515, 0.92, 25.547], [1.457, 2.527, 21.502], [1.096, 2.836, 14.722], [2.274, 2.148, 17.988], [6.385, 10.004, 17.718], [10.088, 0.681, 18.631], [3.089, 3.954, 18.305], [10.192, 7.767, 16.706], [8.206, 7.547, 13.909], [9.616, 2.906, 16.723], [4.008, 4.292, 16.945], [8.214, 0.342, 18.396], [6.97, 7.333, 21.435], [1.412, 0.334, 18.401], [0.991, 0.744, 16.515], [0.716, 5.942, 14.851], [4.707, 1.404, 16.532], [5.356, 6.433, 15.126], [4.763, 0.212, 17.711], [2.287, 7.014, 16.916], [0.714, 6.223, 16.504], [4.745, 5.867, 20.915], [8.384, 9.005, 15.181], [7.567, 2.039, 18.056], [0.82, 2.606, 16.353], [8.783, 10.032, 16.654], [2.759, 4.546, 21.916], [9.692, 9.586, 13.974], [6.075, 6.458, 16.634], [0.56, 6.412, 18.982], [2.88, 5.595, 19.101], [9.442, 7.337, 20.739], [1.31, 3.713, 19.946]]}, "structure_after_r2SCAN": {"cell_angstrom": [10.5, 10.5, 31.0], "elements": "O O O Si O O Si O O Si Si Si O O Si Si O Si O Si O Si Si Si O O Si O Si O O O Si Si O O Si O O Si O O Si O O O O O O O O O O Si O Si Si O O Si O O O O O O O O Si O O O O O O O Hf Hf Hf Hf Hf Hf O Hf O Hf O O O O Hf O Hf O O O Hf O O Hf O O O O O O Hf Hf O O O O Hf Hf O O O O O O O O O O Hf O O O O O Hf Hf Hf Hf O Hf O Hf O O O O O Hf O O O O Mo O O O O Ta O Ta O O O O Mo O Mo O Mo O Mo O O O Mo O O O O", "tags": "1001000010000011101111011111001000101000010000101111001100011000011101012112222121111112122211222211221111112121212121112122212122112222121212211111111111111111111111111111111", "positions_angstrom": [[1.443, 10.26, 12.936], [1.394, 6.51, 7.704], [8.62, 4.161, 5.447], [0.434, 6.552, 11.287], [8.257, 10.079, 8.987], [5.277, 7.773, 5.919], [3.845, 8.242, 6.487], [9.301, 0.424, 6.885], [5.039, 8.397, 10.386], [4.896, 7.31, 9.197], [1.675, 0.043, 9.073], [8.517, 4.153, 8.575], [9.757, 8.275, 7.618], [2.667, 0.768, 8.036], [8.422, 9.98, 10.625], [7.034, 2.248, 11.315], [5.698, 2.38, 12.234], [6.628, 7.547, 6.773], [4.28, 5.968, 9.891], [2.722, 0.223, 12.085], [4.052, 2.252, 10.191], [7.412, 7.582, 12.478], [4.367, 3.67, 6.49], [4.641, 8.328, 11.966], [9.974, 10.06, 11.144], [9.868, 5.47, 11.866], [8.389, 4.942, 11.475], [0.489, 7.863, 12.26], [2.022, 5.938, 6.322], [6.277, 7.185, 8.34], [7.972, 8.539, 11.268], [3.202, 4.806, 6.355], [3.911, 0.792, 7.025], [8.727, 9.536, 7.536], [6.552, 2.577, 9.787], [3.847, 7.892, 8.091], [0.148, 9.43, 12.486], [3.892, 2.138, 6.067], [4.679, 3.568, 8.079], [0.535, 7.675, 8.425], [0.061, 2.708, 6.616], [8.075, 3.388, 11.864], [7.195, 4.681, 6.117], [7.486, 8.92, 6.705], [1.434, 8.998, 8.669], [0.747, 5.16, 5.605], [6.823, 4.908, 16.739], [3.81, 9.864, 6.244], [10.489, 7.091, 9.828], [7.636, 0.739, 11.306], [5.977, 8.197, 12.826], [3.149, 1.722, 12.517], [7.202, 4.192, 7.655], [10.064, 4.243, 6.266], [7.31, 6.024, 12.024], [3.44, 5.722, 11.283], [5.148, 2.332, 9.008], [7.341, 6.294, 6.056], [0.371, 0.977, 8.871], [4.179, 2.703, 11.745], [2.296, 0.09, 10.541], [2.702, 7.331, 5.732], [9.688, 4.899, 7.718], [8.979, 2.593, 8.692], [5.714, 4.137, 5.639], [1.839, 5.782, 11.095], [3.839, 4.279, 11.902], [8.262, 4.994, 9.882], [9.943, 1.676, 7.74], [3.774, 6.987, 12.242], [5.21, 1.019, 8.021], [3.924, 9.695, 12.392], [10.184, 1.172, 25.23], [8.447, 9.177, 18.861], [4.757, 1.23, 18.995], [1.434, 3.565, 23.214], [3.187, 4.982, 23.696], [1.434, 2.32, 24.802], [8.44, 7.564, 24.805], [8.362, 5.914, 20.791], [6.686, 4.983, 23.695], [8.348, 2.574, 21.177], [1.796, 0.974, 19.978], [8.388, 9.26, 20.911], [9.642, 5.646, 16.918], [5.15, 7.92, 21.194], [6.842, 4.807, 21.633], [8.446, 8.814, 23.223], [8.616, 3.927, 19.772], [1.436, 6.093, 23.415], [10.187, 10.228, 23.708], [1.438, 8.814, 23.222], [4.921, 0.849, 20.953], [7.667, 7.761, 16.456], [10.19, 8.861, 25.185], [3.186, 8.863, 25.178], [8.436, 2.317, 24.8], [3.184, 3.615, 25.17], [4.519, 3.732, 19.136], [3.166, 7.897, 18.466], [10.185, 3.613, 25.176], [4.935, 0.844, 23.412], [3.619, 2.313, 21.358], [8.211, 0.804, 20.108], [2.388, 7.662, 20.59], [10.241, 5.268, 21.533], [1.553, 9.506, 20.904], [9.35, 7.446, 18.189], [4.937, 6.097, 23.407], [4.987, 7.284, 17.547], [6.683, 3.614, 25.166], [10.213, 9.935, 21.58], [3.184, 10.231, 23.704], [4.894, 4.136, 21.075], [3.19, 6.42, 25.224], [1.468, 9.255, 18.81], [8.438, 0.841, 23.416], [7.058, 9.904, 14.592], [6.455, 10.032, 21.587], [7.982, 6.107, 18.818], [3.185, 1.174, 25.226], [10.242, 2.24, 21.508], [1.433, 0.842, 23.417], [4.933, 3.57, 23.212], [6.685, 10.232, 23.704], [4.585, 8.929, 19.604], [6.687, 6.42, 25.223], [6.228, 2.352, 21.151], [8.441, 3.565, 23.214], [8.438, 6.094, 23.412], [8.421, 4.219, 17.717], [1.368, 5.855, 20.363], [4.934, 2.32, 24.796], [4.939, 7.567, 24.802], [10.186, 6.418, 25.228], [10.187, 4.98, 23.7], [3.318, 10.107, 21.655], [1.437, 7.565, 24.806], [3.327, 9.972, 17.345], [6.688, 8.862, 25.176], [1.53, 4.56, 16.76], [4.937, 8.819, 23.22], [6.683, 1.174, 25.224], [1.625, 2.772, 21.176], [1.175, 3.087, 14.404], [2.422, 2.405, 17.64], [6.538, 10.268, 17.463], [10.253, 0.941, 18.333], [3.223, 4.198, 17.977], [10.293, 7.989, 16.364], [8.265, 7.59, 13.862], [9.759, 3.128, 16.437], [4.151, 4.55, 16.627], [8.383, 0.572, 18.114], [7.116, 7.582, 21.139], [1.574, 0.572, 18.063], [1.152, 0.98, 16.19], [0.89, 6.14, 14.558], [4.861, 1.624, 16.198], [5.543, 6.626, 14.932], [4.913, 0.456, 17.4], [2.388, 7.272, 16.627], [0.836, 6.452, 16.201], [4.888, 6.139, 20.583], [8.459, 9.118, 15.023], [7.709, 2.265, 17.792], [0.959, 2.842, 16.038], [8.928, 10.226, 16.423], [2.922, 4.803, 21.592], [9.675, 9.712, 13.775], [6.218, 6.604, 16.454], [0.648, 6.641, 18.665], [2.996, 5.843, 18.77], [9.56, 7.578, 20.416], [1.469, 3.947, 19.62]]}, "run_times": ["melt and quench of 2 cells with the learned potential PET-MAD, 64 runs (175 atoms): 2,414 to 6,155 s each on 4 vCPUs (AMD EPYC, Intel Xeon).", "r²SCAN relaxation, 128 runs (175 atoms): 132 to 1,248 s each on 16 vCPUs (AMD EPYC, Intel Xeon).", "HSE06 single point, 4 runs (175 atoms): 655 to 1,782 s each on 16 vCPUs (AMD EPYC, Intel Xeon)."]}